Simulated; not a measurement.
{"property": "formation energy and charge levels of a defect in a 2D semiconductor or insulator", "host": "monolayer InSe (GaSe type)", "formula": "InSe", "defect": "an adatom of Mg", "symbol": "Mg_ad", "series": ["Adatoms on monolayer InSe, with what is put in changing", "Monolayers with Mg as an adatom, with the host changing"], "method": "Plane-wave PAW DFT in our DFT code, on a free-standing monolayer that repeats only in its plane, with no symmetry and no vibrations. r²SCAN+rVV10 made 113 rough relaxations in a cell of 36 sites at one k-point, from different sites, remade bonds, random moves and net spins, and from the lowest neutral shapes among 120 relaxations in a learned potential. The search had no starts from the learned potential PET-MAD. In 3,051 other cases its starts gave a neutral form over 0.1 eV (4% of a typical gap) below the other first starts' in 1.0%, and such a form of another defect in 2.4%. That test covered only neutral states. r²SCAN+rVV10 relaxed the lowest few at each charge in the main cell of 144 sites at Γ, and HSE06, which has no dispersion here, relaxed the lowest few of those, and each charge's shape at the next. r²SCAN+rVV10 also tried HSE06's lowest. rev-vdW-DF2 relaxed only r²SCAN+rVV10's lowest, or failing that HSE06's. Each of these three functionals has its own lattice, which is held. Forces were brought under 0.025 eV/Å. The charges from −2 to +2 were tried. The screened hybrid is a single point on HSE06's structure. It is r²SCAN with a share of exact exchange that follows the sheet's calculated screening, from 14% at short range to 100% at long range. Spin–orbit coupling is only in the values that name it, which are single points with any moment along the normal. Each listed charge's lowest state in the main cell was tested by our DFT code's search for lower electronic states. A charged cell is corrected to a lone defect by our own form of the dielectric-slab correction (after Komsa and others, Phys. Rev. X 4, 031044), with r²SCAN+rVV10's static polarisabilities and the far atoms' potentials.", "lab_check_and_known_error": "This kind missed its lab check for levels, sites and ionisation energies, and passed it for the type of doping. The levels were measured by tunnelling in Mo and W dichalcogenides on substrates, while these sheets are free, and are themselves uncertain by 0.1 to 0.35 eV. With spin–orbit shifts added, HSE06's one-electron levels missed 21 measured depths by 0.30 eV on average (14% of the gap, against a mark of 10%), mostly by being shallower, and ordered 87% of clearly different pairs rightly. Its charge transition levels missed 12 by 0.29 eV (15%), the screened hybrid's by 0.27 (14%), and both ordered only 55% rightly. HSE06 had the measured type of doping in 24 of 26 cases, and the site, shape or spin in 10 of 14, some of them measured on thicker crystals, and two hosts' ionisation energies missed by 3% on average. Before doubtful measurements were set aside those were 25 of 29, 10 of 15 and, for three hosts, 6%. No formation energy was checked against a measurement. In r²SCAN+rVV10, and mostly in Mo and W dichalcogenides, a cell about twice as large moved formation energies and levels by 0.02 eV on average (under 1% of the mean energy or gap), though a shallow carrier's can move by 0.2. In that functional VASP repeated 49 formation energies to 0.02 eV on average (0.7% of their mean size), and 99 levels to under 0.01 eV (0.3% of the gap). In 59 cases from across this kind, a search with three times the starts found an HSE06 state that was over 0.1 eV lower (4% of a typical gap) at 10 of 195 charges, by up to 0.85 eV, though at none in a Mo or W dichalcogenide.", "definitions": "A defect counts as named while its guests stay near their sites and no other atom leaves its own by most of a bond. Other defects of the same atoms, such as swaps, weren't searched in full. Charge transition levels are thermodynamic, between the lowest shapes and spins found at each charge, and include the weakly screened energy of charging a sheet in vacuum. Of the band gaps, only the screened hybrid's and G₀W₀'s have that energy too, so a level just beyond another method's edge (a negative depth) can be inside a free sheet's gap. The screened hybrid's depths can be a few tenths of an eV too large, as its gap is mostly wider than G₀W₀'s and lacks spin–orbit coupling. A substrate or a dielectric would narrow the gap, and make donors and acceptors shallower. A carrier spreads over the cell if its mean weight on the outer half of the atoms is over 60% of that on all. A charge that is only such a carrier isn't counted, and a method that doesn't hold a charge has no value for its levels. A defect that is positive at mid-gap acts as a donor, and one that is negative as an acceptor, while a neutral one may still be a deep trap. There two charges are given where a level lies within 0.1 eV, and a neutral defect's spread carrier counts as given up. The screening length is 2π times the in-plane polarisability. One-electron levels are Kohn–Sham eigenvalues above that method's valence band, aligned by the far atoms with no charge correction. They're among the ten bands on either side of the last filled one, less those that spread over the cell. Without spin or spin–orbit coupling each holds two electrons. HSE06's solid reservoirs have r²SCAN+rVV10's cells, which are scaled to its own minimum unless they hold layers, chains or molecules. In a limit that is rich in one of the host's elements, the monolayer sets the other's, and no further compound is considered. A method in which the monolayer is unstable against its elements has no such limits. Heights count from the bent sheet, and nearest atoms are in Å from the defect's middle, with z along the normal. Moments are Hirshfeld's. A small v is a vacancy.", "notes": ["At the charge -2, HSE06 didn't hold a further electron at the defect.", "In the screened hybrid the charge -1 is stable over less than 0.15 eV, which is within the method's error."], "host_values": {"lattice_constants_Å": {"HSE06": [4.039], "r²SCAN+rVV10": [4.007], "rev-vdW-DF2": [4.049]}, "bonds_in_HSE06_Å": {"In–Se": [2.65], "In–In": [2.8]}, "band_gap_eV": {"HSE06": 2.27, "screened hybrid": 3.18, "r²SCAN+rVV10": 2.07, "rev-vdW-DF2": 1.46, "r²SCAN+rVV10 with spin–orbit coupling": 2.05, "G₀W₀ from r²SCAN, on HSE06's structure": 3.02}, "valence_band_from_the_vacuum_eV": {"HSE06": -6.43, "screened hybrid": -6.95, "r²SCAN+rVV10": -6.27, "rev-vdW-DF2": -6.16, "r²SCAN+rVV10 with spin–orbit coupling": -6.24}, "static_screening_length_in_r²SCAN+rVV10_Å": 40.1, "carriers_trapped_by_the_perfect_sheet": {"about": "In the same cells and methods, the sheet with no defect was searched for a pair of holes or of electrons that traps itself, from joined atoms and broken bonds, and in HSE06 for a single carrier, from a few distortions. A positive depth means that they are lower trapped than in the band, and a negative one that the state is metastable. No barrier to trapping was calculated, and none of this was checked against a measurement.", "states": [{"carriers": "a hole", "structure_in_HSE06": "No bond is made or broken. The largest moment is 0.09 μB, on Se.", "transition": "(+1/0)", "above_the_valence_band_eV": {"HSE06": -0.24, "screened hybrid": 0.2}}, {"carriers": "two holes", "structure_in_HSE06": "One In lies 1.09 Å outwards from a site of In, with 3 Se at 2.52 Å. One In lies 1.09 Å outwards from a site of In, with 3 Se at 2.52 Å. Those two sites are 2.80 Å apart, one above the other.", "transition": "(+2/0)", "above_the_valence_band_eV": {"HSE06": -0.41, "screened hybrid": -0.05, "r²SCAN+rVV10": -0.74}}]}, "formation_energy_eV_per_formula_unit": {"HSE06": -1.29, "r²SCAN+rVV10": -1.2, "rev-vdW-DF2": -0.89}}, "formation_energy_when_neutral_eV": {"from hcp Mg": {"HSE06": 1.35, "r²SCAN+rVV10": 1.32, "rev-vdW-DF2": 1.05}}, "energy_released_as_the_free_neutral_atom_joins_the_sheet_eV": {"HSE06": 0.17, "r²SCAN+rVV10": 0.5, "rev-vdW-DF2": 0.32}, "charge_with_the_Fermi_level_at_mid_gap": {"HSE06": "+1", "screened hybrid": "+1", "r²SCAN+rVV10": "+1", "rev-vdW-DF2": "+1"}, "charges_stable_within_the_gap": {"HSE06": [2, 1, 0], "screened hybrid": [2, 1, 0, -1]}, "charge_transition_levels": [{"transition": "(+2/+1)", "from_the_vacuum_eV": {"HSE06": -5.73, "screened hybrid": -5.78, "r²SCAN+rVV10": -5.79, "rev-vdW-DF2": -5.94, "r²SCAN+rVV10 with spin–orbit coupling": -5.79}, "above_the_valence_band_eV": {"HSE06": 0.71, "screened hybrid": 1.17, "r²SCAN+rVV10": 0.48, "rev-vdW-DF2": 0.22, "r²SCAN+rVV10 with spin–orbit coupling": 0.45}, "below_the_conduction_band_eV": {"HSE06": 1.56, "screened hybrid": 2.01, "r²SCAN+rVV10": 1.59, "rev-vdW-DF2": 1.25, "r²SCAN+rVV10 with spin–orbit coupling": 1.59}}, {"transition": "(+1/0)", "from_the_vacuum_eV": {"HSE06": -4.81, "screened hybrid": -4.88, "r²SCAN+rVV10": -4.81, "rev-vdW-DF2": -4.94, "r²SCAN+rVV10 with spin–orbit coupling": -4.81}, "above_the_valence_band_eV": {"HSE06": 1.62, "screened hybrid": 2.06, "r²SCAN+rVV10": 1.46, "rev-vdW-DF2": 1.22, "r²SCAN+rVV10 with spin–orbit coupling": 1.43}, "below_the_conduction_band_eV": {"HSE06": 0.65, "screened hybrid": 1.12, "r²SCAN+rVV10": 0.61, "rev-vdW-DF2": 0.24, "r²SCAN+rVV10 with spin–orbit coupling": 0.62}}, {"transition": "(0/-1)", "caution": "Some of these results are doubtful; see the notes after them.", "from_the_vacuum_eV": {"HSE06": -3.77, "screened hybrid": -3.77, "r²SCAN+rVV10": -3.85, "r²SCAN+rVV10 with spin–orbit coupling": -3.85}, "above_the_valence_band_eV": {"HSE06": 2.67, "screened hybrid": 3.17, "r²SCAN+rVV10": 2.42, "r²SCAN+rVV10 with spin–orbit coupling": 2.39}, "below_the_conduction_band_eV": {"HSE06": -0.4, "screened hybrid": 0.01, "r²SCAN+rVV10": -0.35, "r²SCAN+rVV10 with spin–orbit coupling": -0.34}, "notes_on_the_results": {"caution": ["At the charge -1 the carrier is lower when spread over the cell in HSE06, where a higher state that holds it is counted."]}}], "agreement_of_the_methods": "HSE06, r²SCAN+rVV10 and rev-vdW-DF2 agree on the sign of the formation energy from the elements, and span 0.30 eV, or 22% of the largest. HSE06, screened hybrid, r²SCAN+rVV10 and rev-vdW-DF2 agree on its charge at mid-gap. From the vacuum, the 4 functionals' (+2/+1) levels span 0.21 eV, or 9% of HSE06's gap. From the vacuum, the 4 functionals' (+1/0) levels span 0.13 eV, or 6% of HSE06's gap. From the vacuum, the 3 functionals' (0/-1) levels span 0.08 eV, or 4% of HSE06's gap.", "states": [{"charge": 2, "method": "HSE06", "net_spin_μB": 0, "structure": "One Mg lies 1.06 Å beyond the sheet's outer plane of atoms, in a hollow, with 3 Se at 2.53 Å.", "Bader_charges_e": ["Mg +1.63"], "one_electron_levels_in_the_gap_eV": {"HSE06": ["1.97: empty, 40% on Se, 38% on In, 22% on Mg"], "r²SCAN+rVV10 with spin–orbit coupling": ["1.74 (×2): empty"]}, "charge_correction_eV": 2.86, "nearest_atoms": ["Mg 0.00 0.00 3.59", "Se 1.98 1.14 2.51", "Se 0.00 -2.28 2.51", "Se -1.98 1.14 2.51", "In 0.00 2.46 1.18", "In 2.13 -1.23 1.18", "In -2.13 -1.23 1.18"]}, {"charge": 1, "method": "HSE06", "net_spin_μB": 1, "structure": "One Mg lies 1.57 Å beyond the sheet's outer plane of atoms, in a hollow, with 3 Se at 2.78 Å.", "largest_moments_μB": ["Mg 0.59"], "Bader_charges_e": ["Mg +1.10"], "one_electron_levels_in_the_gap_eV": {"HSE06": ["1.31: up, filled, 55% on Mg, 25% on Se, 19% on In", "2.10: down, empty, 47% on Se, 40% on In, 13% on Mg"], "r²SCAN+rVV10 with spin–orbit coupling": ["1.25: filled"]}, "charge_correction_eV": 0.73, "nearest_atoms": ["Mg 0.00 0.00 4.15", "Se -1.98 1.14 2.58", "Se 1.99 1.14 2.58", "Se 0.00 -2.29 2.58", "In 0.00 2.39 1.27", "In -2.07 -1.20 1.27", "In 2.08 -1.20 1.28"], "next_states_found": [{"higher_by_eV": {"HSE06": 0.07}, "net_spin_μB": 1, "structure": "One Mg lies 1.74 Å beyond the sheet's outer plane of atoms, in line with a site of In along the normal, with 3 Se at 2.84 Å and 1 In at 3.26 Å."}]}, {"charge": 0, "method": "HSE06", "net_spin_μB": 0, "structure": "One In lies 1.13 Å sideways from a site of In, with 2 Se at 2.69 and 2.74 Å and 2 In at 2.84 and 2.86 Å. From it, that site's other neighbours are 1 Se at 3.66 Å. One Mg lies 1.12 Å beyond the sheet's outer plane of atoms, in a hollow, with 3 Se at 2.44, 2.46 and 2.57 Å and 1 In at 3.30 Å. Of the host's atoms, these have drawn apart: In–Se from 2.65 to 3.72 Å. The sheet bends by 0.1 Å across the cell.", "Bader_charges_e": ["In +0.57", "Mg +1.60"], "one_electron_levels_in_the_gap_eV": {"HSE06": ["0.07: filled, 66% on Se, 34% on In", "1.05: filled, 59% on In, 39% on Se"], "r²SCAN+rVV10 with spin–orbit coupling": ["0.06 (×2): filled", "1.03 (×2): filled"]}, "nearest_atoms": ["In 0.76 -1.36 1.50", "Mg -0.76 1.36 3.84", "Se -1.04 -1.04 3.53", "Se 1.18 2.13 2.52", "In 1.12 -0.39 -1.15", "Se -2.82 2.20 2.56", "Se 3.14 -1.64 2.71", "In -0.52 -3.90 1.21", "In -0.74 3.40 1.25", "In -2.77 -0.38 1.63", "In 3.27 -3.97 1.44", "In 5.11 -0.37 1.48", "Se 1.29 -5.22 2.66"], "next_states_found": [{"higher_by_eV": {"HSE06": 0.05}, "net_spin_μB": 0, "structure": "One Mg lies 2.29 Å beyond the sheet's outer plane of atoms, in a hollow, with 3 Se at 3.25 Å."}, {"higher_by_eV": {"HSE06": 0.31}, "net_spin_μB": 2, "structure": "One Mg lies 1.57 Å beyond the sheet's outer plane of atoms, in a hollow, with 3 Se at 2.79 Å."}]}, {"charge": -1, "method": "HSE06", "net_spin_μB": 1, "structure": "One Mg lies 1.67 Å beyond the sheet's outer plane of atoms, with 3 Se at 2.58, 2.66 and 2.84 Å. Of the host's atoms, these have drawn together: In–In from 4.04 to 2.88 Å. Of the host's atoms, these have drawn apart: In–Se from 2.65 to 3.37 Å and In–Se from 2.65 to 3.69 Å.", "largest_moments_μB": ["Mg 0.58", "Se 0.05"], "Bader_charges_e": ["Mg +1.07"], "one_electron_levels_in_the_gap_eV": {"HSE06": ["0.09: up, filled, 65% on Se, 35% on In", "1.16: up, filled, 56% on In, 40% on Se", "1.99: up, filled, 54% on Mg, 26% on Se, 19% on In", "0.09: down, filled, 65% on Se, 35% on In", "1.19: down, filled, 57% on In, 40% on Se"], "r²SCAN+rVV10 with spin–orbit coupling": ["0.09 (×2): filled", "1.16 (×2): filled", "1.86: filled"]}, "charge_correction_eV": 0.67, "nearest_atoms": ["Mg 0.00 0.00 4.40", "Se -2.24 0.96 3.56", "Se 1.34 1.38 2.56", "Se -0.49 -2.21 2.69", "In 1.48 -0.94 1.37", "In -2.60 -0.86 1.71"], "next_states_found": [{"higher_by_eV": {"HSE06": 0.07}, "net_spin_μB": 1, "structure": "One In lies 0.28 Å outwards and 1.09 Å sideways from a site of In, with 2 Se at 2.71 Å and 3 In at 2.85, 2.88 and 3.31 Å. From it, that site's other neighbours are 1 Se at 3.55 Å. One Se lies 1.27 Å outwards and 0.52 Å sideways from a site of Se, with 1 Mg at 2.41 Å and 2 In at 2.71 and 2.89 Å. From it, that site's other neighbours are 1 In at 3.88 Å. One Mg lies 1.22 Å beyond the sheet's outer plane of atoms, in a hollow, with 3 Se at 2.41, 2.48 and 2.56 Å and 1 In at 3.31 Å. Those two sites are 2.64 Å apart."}]}], "lowest_neutral_shapes_of_the_search": [{"method": "r²SCAN+rVV10, roughly, in the small cell", "above_the_lowest_eV": 0.0, "net_spin_μB": 0, "structure": "One Mg lies 1.09 Å beyond the sheet's outer plane of atoms, in a hollow, with 3 Se at 2.45, 2.48 and 2.55 Å and 1 In at 3.25 Å. Of the host's atoms, these have drawn together: In–In from 4.01 to 2.85 Å. Of the host's atoms, these have drawn apart: In–Se from 2.64 to 3.43 Å and In–Se from 2.64 to 3.52 Å."}, {"method": "r²SCAN+rVV10, roughly, in the small cell", "above_the_lowest_eV": 0.31, "net_spin_μB": 0, "structure": "One Mg lies 2.34 Å beyond the sheet's outer plane of atoms, bridging two atoms, with 2 Se at 3.03 Å."}, {"method": "r²SCAN+rVV10, roughly, in the small cell", "above_the_lowest_eV": 0.31, "net_spin_μB": 0, "structure": "One Mg lies 1.25 Å beyond the sheet's outer plane of atoms, in a hollow, with 3 Se at 2.54 (×2) and 2.57 Å."}, {"method": "r²SCAN+rVV10, roughly, in the small cell", "above_the_lowest_eV": 0.52, "net_spin_μB": 2, "structure": "One Mg lies 1.67 Å beyond the sheet's outer plane of atoms, in a hollow, with 3 Se at 2.74, 2.76 and 2.81 Å."}], "run_times": ["r²SCAN+rVV10 single point in our DFT code (36 atoms): 12 s on 4 vCPUs (AMD EPYC).", "r²SCAN+rVV10 rough relaxations of the search, up to eight in turn, in our DFT code, 21 runs (37 atoms): 58 to 3,693 s each on 4 vCPUs (AMD EPYC 9755).", "relaxations with a learned potential, and not DFT (37 atoms): 2 s on one shared H100.", "r²SCAN+rVV10 single point in our DFT code, 6 runs (144 to 145 atoms): 79 to 435 s each on 16 vCPUs (AMD EPYC, AMD EPYC 9755, Intel Xeon 6975P-C).", "r²SCAN+rVV10 relaxation in our DFT code, 10 runs (145 atoms): 286 to 1,001 s each on 16 vCPUs (AMD EPYC 9755, Intel Xeon 6975P-C, Intel Xeon Platinum 8375C).", "r²SCAN+rVV10 relaxation in our DFT code, in which at least one calculation stopped for want of memory, 3 runs (145 atoms): 504 to 868 s each on 16 vCPUs (AMD EPYC 9755).", "r²SCAN+rVV10 relaxation in our DFT code, 3 runs (145 atoms): 20 to 25 s each on one H100.", "HSE06 single point in our DFT code (144 atoms): 15 s on one H200.", "HSE06 relaxation in our DFT code, 18 runs (145 atoms): 16 to 44 s each on one H100.", "HSE06 search for a lower electronic state in our DFT code, 7 runs (145 atoms): 48 to 65 s each on one H100.", "r²SCAN+rVV10 search for a lower electronic state in our DFT code, 6 runs (145 atoms): 581 to 1,044 s each on 16 vCPUs (AMD EPYC 9755).", "screened hybrid single point in our DFT code (144 atoms): 53 s on one H200.", "screened hybrid single point with a search for a lower electronic state in our DFT code, 4 runs (145 atoms): 73 to 194 s each on one H100.", "rev-vdW-DF2 single point in our DFT code (144 atoms): 48 s on 16 vCPUs (AMD EPYC).", "rev-vdW-DF2 relaxation with a search for a lower electronic state in our DFT code, 4 runs (145 atoms): 241 to 891 s each on 16 vCPUs (AMD EPYC 9755).", "r²SCAN+rVV10 spin–orbit single point in our DFT code (144 atoms): 18 s on one H200.", "r²SCAN+rVV10 spin–orbit single point with a search for a lower electronic state in our DFT code, 4 runs (145 atoms): 19 to 61 s each on one H100."]}